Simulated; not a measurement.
{"material": "Fe(110) on MoO₂(010) (tugarinovite structure)", "family": "metal films on metallic oxides", "design": {"metal": "Fe(110)", "substrate": "MoO2(010)"}, "interface": "Fe(110) on MoO₂(010) (tugarinovite structure)", "metal_structure": "bcc", "model": "A clean film on a clean face, at 0 K. It is strained to a common cell with at least six of its atoms to a layer, and never to a smaller one or a multiple of that, even where the two lattices match, so it usually meets the face at many different sites. The work of adhesion is the work to part them, or twice the metal's surface energy if that is less. The contact angle follows from it by the Young–Dupré equation.", "method": "r²SCAN+rVV10 with PAW at 450 eV, in the DFT code. The learned potential PET-MAD searched for the face's reconstruction and the film's placing, and DFT relaxed the lowest that it found, with the ceramic's lower half held and the film's outer layers rigid. There is no dipole correction. Each material's crystal and surface energy, and an insulator's band edges, were calculated once beforehand, and aren't among this design's timed runs.", "check_against_measurements": {"summary": "No measurement of wetting was found for these crystals, so the values are unchecked. On insulating oxides and halides, the same method's changes were 0.73 J/m² off, against 0.84 for predicting none.", "properties": {}}, "known_limit": "There is no Hubbard U, and no spin unless the metal is a magnet, so the oxide's metal ions at the cut face may be poorly described.", "warnings": ["PET-MAD has no spin and distorts iron films, so this placing is little better than random. A defect left in the film can lower the work by about 0.25 J/m².", "The pair was screened for reactions by a potential with no spin, which can miss this metal's."], "caution": "Some of these results are doubtful; see the notes after them.", "work_of_adhesion_J_per_m2": 2.7, "work_to_part_J_per_m2": 2.7, "work_to_part_before_sides_relax_J_per_m2": 4.12, "work_to_part_by_PET_MAD_J_per_m2": 2.56, "given_back_as_sides_relax_J_per_m2": {"film": 0.09, "ceramic": 1.34}, "contact_angle_degrees": 93, "metal_surface_energy_J_per_m2": 2.84, "ceramic_surface_energy_mean_of_both_faces_J_per_m2": 2.05, "first_layer_above_highest_ceramic_atom_angstrom": 1.41, "first_layer_to_nearest_ceramic_atom": {"Fe–O": {"least_angstrom": 1.86, "mean_angstrom": 2.15, "film_atoms": 14, "film_atoms_near_the_least": 10, "near_means_within_angstrom": 0.35}, "Fe–Mo": {"least_angstrom": 2.58, "mean_angstrom": 2.84, "film_atoms": 14, "film_atoms_near_the_least": 10, "near_means_within_angstrom": 0.35}}, "in_the_top_angstrom_of_a_cell_of_the_bare_face": "2 O", "area_angstrom2": 80.6, "film_principal_strains": [0.0465, -0.0457], "angle_as_laid_between_film_shortest_in_plane_bond_and_face_shortest_repeat_degrees": 16.2, "k_mesh": [3, 3, 1], "crystals": ["MoO₂ is indexed in P21/c, with a = 5.522 Å, b = 4.864 Å, c = 5.625 Å, β = 120.2°, as DFT relaxed it. It started from the Materials Project's entry mp-559140, which PET-MAD relaxed first."], "structure_relaxed_by_PET_MAD": {"cell_angstrom": [[-0.076, -9.549, 0.0], [8.4, -4.774, 0.0], [0.0, 0.0, 27.507]], "elements": ["O", "O", "O", "O", "O", "O", "Mo", "Mo", "Mo", "Mo", "Mo", "Mo", "O", "O", "O", "O", "O", "O", "O", "O", "O", "O", "O", "O", "Mo", "Mo", "Mo", "Mo", "Mo", "Mo", "O", "O", "O", "O", "O", "O", "O", "O", "O", "O", "O", "O", "Mo", "Mo", "Mo", "Mo", "Mo", "Mo", "O", "O", "O", "O", "O", "O", "O", "O", "O", "O", "O", "O", "Mo", "Mo", "Mo", "Mo", "Mo", "Mo", "O", "O", "O", "O", "O", "O", "Fe", "Fe", "Fe", "Fe", "Fe", "Fe", "Fe", "Fe", "Fe", "Fe", "Fe", "Fe", "Fe", "Fe", "Fe", "Fe", "Fe", "Fe", "Fe", "Fe", "Fe", "Fe", "Fe", "Fe", "Fe", "Fe", "Fe", "Fe", "Fe", "Fe", "Fe", "Fe", "Fe", "Fe", "Fe", "Fe", "Fe", "Fe", "Fe", "Fe", "Fe", "Fe", "Fe", "Fe", "Fe", "Fe", "Fe", "Fe", "Fe", "Fe", "Fe", "Fe", "Fe", "Fe", "Fe", "Fe"], "positions_angstrom": [[4.262, -11.894, 5.5], [1.488, -7.12, 5.5], [7.113, -7.12, 5.5], [4.842, -9.082, 5.949], [2.067, -4.307, 5.949], [7.616, -13.856, 5.949], [0.717, -8.257, 6.766], [6.342, -8.257, 6.766], [3.568, -3.482, 6.766], [4.694, -10.72, 6.934], [1.92, -5.946, 6.934], [7.545, -5.946, 6.934], [0.892, -0.58, 7.657], [6.441, -10.129, 7.657], [3.667, -5.354, 7.657], [2.376, -7.668, 7.828], [8.002, -7.668, 7.828], [5.151, -12.443, 7.828], [2.436, -2.933, 8.226], [7.986, -12.482, 8.226], [5.211, -7.707, 8.226], [3.534, -10.074, 8.269], [0.76, -5.299, 8.269], [6.385, -5.299, 8.269], [1.974, -1.298, 9.26], [7.523, -10.847, 9.26], [4.749, -6.073, 9.26], [3.581, -8.239, 9.29], [0.807, -3.465, 9.29], [6.356, -13.014, 9.29], [1.909, -9.022, 10.223], [7.534, -9.022, 10.223], [4.76, -4.247, 10.223], [3.154, -6.62, 10.324], [0.379, -1.846, 10.324], [5.928, -11.395, 10.324], [3.184, -1.86, 10.674], [0.331, -6.63, 10.668], [5.972, -6.606, 10.655], [4.718, -9.021, 10.75], [1.932, -4.258, 10.75], [7.5, -13.783, 10.752], [0.772, -8.258, 11.712], [6.42, -8.264, 11.646], [3.634, -3.493, 11.691], [4.694, -10.854, 11.788], [1.913, -6.072, 11.77], [7.56, -6.052, 11.746], [0.857, -0.535, 12.678], [6.4, -10.066, 12.605], [3.61, -5.349, 12.622], [2.387, -7.724, 12.748], [8.014, -7.733, 12.66], [5.218, -12.536, 12.594], [2.385, -2.962, 13.209], [7.982, -12.458, 13.232], [5.262, -7.671, 13.148], [3.57, -10.132, 13.254], [0.791, -5.32, 13.237], [6.498, -5.284, 13.264], [1.933, -1.313, 14.177], [7.524, -10.758, 14.21], [4.819, -5.959, 14.11], [3.673, -8.219, 14.175], [0.692, -3.476, 14.22], [6.393, -13.004, 14.348], [1.957, -9.04, 15.052], [7.136, -8.888, 14.938], [4.54, -4.064, 14.648], [3.057, -6.522, 15.062], [-0.008, -1.737, 14.95], [5.623, -11.245, 14.775], [5.69, -11.539, 16.58], [6.944, -13.864, 16.464], [9.185, -13.763, 16.455], [6.84, -16.244, 16.488], [9.316, -16.456, 16.438], [11.656, -16.401, 16.622], [5.68, -18.545, 16.323], [8.273, -19.001, 16.223], [10.509, -18.575, 16.552], [4.468, -13.862, 16.428], [8.014, -21.238, 16.58], [10.374, -21.058, 16.636], [12.809, -21.277, 16.325], [11.672, -23.533, 16.358], [4.515, -10.207, 18.105], [6.86, -12.626, 18.353], [9.281, -12.605, 18.364], [5.653, -15.046, 18.095], [8.117, -15.135, 18.152], [10.468, -15.07, 18.131], [5.638, -17.318, 18.211], [7.987, -17.464, 18.274], [10.444, -17.357, 18.358], [12.875, -17.348, 18.329], [6.836, -19.844, 18.159], [9.244, -19.824, 18.179], [11.726, -19.852, 18.171], [11.618, -22.197, 18.305], [5.769, -11.432, 19.989], [7.558, -13.82, 19.989], [9.969, -13.82, 19.989], [6.937, -16.207, 19.989], [9.347, -16.207, 19.989], [11.758, -16.207, 19.989], [6.315, -18.594, 19.989], [8.726, -18.594, 19.989], [11.136, -18.594, 19.989], [5.148, -13.82, 19.989], [8.104, -20.981, 19.989], [10.515, -20.981, 19.989], [12.926, -20.981, 19.989], [12.304, -23.369, 19.989], [4.875, -10.239, 22.007], [6.664, -12.626, 22.007], [9.074, -12.626, 22.007], [6.042, -15.013, 22.007], [8.453, -15.013, 22.007], [10.864, -15.013, 22.007], [5.42, -17.4, 22.007], [7.831, -17.4, 22.007], [10.242, -17.4, 22.007], [12.653, -17.4, 22.007], [7.209, -19.788, 22.007], [9.62, -19.788, 22.007], [12.031, -19.788, 22.007], [11.409, -22.175, 22.007]]}, "structure_relaxed_by_DFT": {"cell_angstrom": [[-0.076, -9.549, 0.0], [8.4, -4.774, 0.0], [0.0, 0.0, 27.507]], "elements": ["O", "O", "O", "O", "O", "O", "Mo", "Mo", "Mo", "Mo", "Mo", "Mo", "O", "O", "O", "O", "O", "O", "O", "O", "O", "O", "O", "O", "Mo", "Mo", "Mo", "Mo", "Mo", "Mo", "O", "O", "O", "O", "O", "O", "O", "O", "O", "O", "O", "O", "Mo", "Mo", "Mo", "Mo", "Mo", "Mo", "O", "O", "O", "O", "O", "O", "O", "O", "O", "O", "O", "O", "Mo", "Mo", "Mo", "Mo", "Mo", "Mo", "O", "O", "O", "O", "O", "O", "Fe", "Fe", "Fe", "Fe", "Fe", "Fe", "Fe", "Fe", "Fe", "Fe", "Fe", "Fe", "Fe", "Fe", "Fe", "Fe", "Fe", "Fe", "Fe", "Fe", "Fe", "Fe", "Fe", "Fe", "Fe", "Fe", "Fe", "Fe", "Fe", "Fe", "Fe", "Fe", "Fe", "Fe", "Fe", "Fe", "Fe", "Fe", "Fe", "Fe", "Fe", "Fe", "Fe", "Fe", "Fe", "Fe", "Fe", "Fe", "Fe", "Fe", "Fe", "Fe", "Fe", "Fe", "Fe", "Fe"], "positions_angstrom": [[4.262, -11.894, 5.5], [1.488, -7.12, 5.5], [7.113, -7.12, 5.5], [4.842, -9.082, 5.949], [2.067, -4.307, 5.949], [7.616, -13.856, 5.949], [0.717, -8.257, 6.766], [6.342, -8.257, 6.766], [3.568, -3.482, 6.766], [4.694, -10.72, 6.934], [1.92, -5.946, 6.934], [7.545, -5.946, 6.934], [0.892, -0.58, 7.657], [6.441, -10.129, 7.657], [3.667, -5.354, 7.657], [2.376, -7.668, 7.828], [8.002, -7.668, 7.828], [5.151, -12.443, 7.828], [2.436, -2.933, 8.226], [7.986, -12.482, 8.226], [5.211, -7.707, 8.226], [3.534, -10.074, 8.269], [0.76, -5.299, 8.269], [6.385, -5.299, 8.269], [1.974, -1.298, 9.26], [7.523, -10.847, 9.26], [4.749, -6.073, 9.26], [3.581, -8.239, 9.29], [0.807, -3.465, 9.29], [6.356, -13.014, 9.29], [1.909, -9.022, 10.223], [7.534, -9.022, 10.223], [4.76, -4.247, 10.223], [3.154, -6.62, 10.324], [0.379, -1.846, 10.324], [5.928, -11.395, 10.324], [3.183, -1.837, 10.669], [0.322, -6.618, 10.676], [5.971, -6.612, 10.664], [4.719, -9.013, 10.743], [1.923, -4.242, 10.746], [7.485, -13.786, 10.744], [0.763, -8.255, 11.701], [6.425, -8.267, 11.66], [3.62, -3.474, 11.676], [4.698, -10.828, 11.769], [1.903, -6.056, 11.761], [7.554, -6.05, 11.758], [0.869, -0.529, 12.625], [6.411, -10.072, 12.614], [3.606, -5.308, 12.609], [2.391, -7.726, 12.716], [8.032, -7.742, 12.681], [5.185, -12.53, 12.653], [2.43, -2.933, 13.165], [7.991, -12.504, 13.196], [5.261, -7.675, 13.121], [3.615, -10.089, 13.222], [0.829, -5.33, 13.248], [6.455, -5.318, 13.231], [1.965, -1.282, 14.134], [7.535, -10.829, 14.152], [4.75, -5.984, 14.059], [3.66, -8.176, 14.131], [0.785, -3.426, 14.203], [6.309, -12.975, 14.231], [2.003, -9.0, 15.03], [7.355, -8.942, 14.998], [4.463, -4.103, 14.877], [2.982, -6.455, 15.062], [0.078, -1.655, 15.002], [5.634, -11.15, 14.859], [5.444, -11.952, 16.546], [7.191, -14.366, 16.428], [9.525, -14.34, 16.625], [6.581, -16.761, 16.341], [9.096, -16.759, 16.582], [11.425, -16.798, 16.436], [5.834, -19.092, 16.378], [8.375, -19.169, 16.469], [10.762, -19.168, 16.363], [4.892, -14.365, 16.518], [7.71, -21.552, 16.527], [10.04, -21.525, 16.428], [12.586, -21.496, 16.482], [11.841, -23.911, 16.431], [4.511, -10.751, 18.456], [6.311, -13.165, 18.508], [8.708, -13.147, 18.516], [5.7, -15.571, 18.469], [8.09, -15.546, 18.482], [10.522, -15.562, 18.509], [5.07, -17.938, 18.453], [7.479, -17.923, 18.45], [9.912, -17.971, 18.482], [12.31, -17.93, 18.461], [6.842, -20.292, 18.482], [9.26, -20.327, 18.467], [11.672, -20.302, 18.466], [11.055, -22.689, 18.475], [5.422, -11.957, 20.49], [7.211, -14.344, 20.49], [9.622, -14.344, 20.49], [6.589, -16.732, 20.49], [9.0, -16.732, 20.49], [11.411, -16.732, 20.49], [5.968, -19.119, 20.49], [8.378, -19.119, 20.49], [10.789, -19.119, 20.49], [4.8, -14.344, 20.49], [7.757, -21.506, 20.49], [10.168, -21.506, 20.49], [12.578, -21.506, 20.49], [11.957, -23.893, 20.49], [4.527, -10.764, 22.509], [6.316, -13.151, 22.509], [8.727, -13.151, 22.509], [5.695, -15.538, 22.509], [8.106, -15.538, 22.509], [10.516, -15.538, 22.509], [5.073, -17.925, 22.509], [7.484, -17.925, 22.509], [9.895, -17.925, 22.509], [12.306, -17.925, 22.509], [6.862, -20.312, 22.509], [9.273, -20.312, 22.509], [11.684, -20.312, 22.509], [11.062, -22.7, 22.509]]}, "notes_on_the_results": {"warnings": ["Some of the ceramic's atoms have moments in the joined cell, so its bare slab was relaxed with spin too, from those moments. That lowered it by 0.07 J/m², with moments that ended at up to 0.57 μB. The work to part allows for this, though only roughly, since the two cells' moments needn't be arranged alike. The ceramic's surface energy doesn't."]}, "run_times": ["search of a film's placings with PET-MAD (128 atoms): 212 s on 16 vCPUs (AMD EPYC).", "r²SCAN+rVV10 relaxation of a slab (128 atoms): 4,837 s on 60 vCPUs (AMD EPYC).", "r²SCAN+rVV10 relaxation of a slab (128 atoms): 1,498 s on 60 vCPUs (AMD EPYC).", "r²SCAN+rVV10 relaxation of a slab, 7 runs (56 to 72 atoms): 73 to 620 s each on 16 vCPUs (AMD EPYC).", "r²SCAN+rVV10 relaxation of a slab, 2 runs (72 atoms): 4,871 to 5,544 s each on 16 vCPUs (AMD EPYC)."]}